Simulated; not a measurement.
{"series": "Capture at the levels of Sn_C–v_C in diamond", "what_changes": "the charge", "about": "These values are gathered from the members' own records, and the series may have further members that aren't given here. A pair of members is compared in the methods that have both. The methods disagree on it if two put it in opposite orders, each by more than any stated margin, and it's otherwise too close to tell if one is within that margin. Signs are counted likewise. A percentage is null where the mean size is within the margin. Agreement between methods doesn't show that they're right.", "quantities": [{"quantity": "the level above the valence band, in eV", "methods_and_checks": ["DFT, in supercells of 120 to 224 sites, with the screened hybrid HSE06, r²SCAN with 1/ε∞ of exact exchange (DD-r²SCAN), the middle-range hybrid HISS and plain r²SCAN. Each has its own band edges and its own curves, along the line between the two charges' minima. A small v is a vacancy. HSE06's levels passed their lab check, missing 55 measured ones, mostly in Si, Ge and GaN, by 0.13 eV on average (10% of the gap), while HISS's and r²SCAN's failed it. HSE06's differences within a host missed by 0.14 eV, nearly their own mean size, its only three in oxides were about 0.4 eV too shallow, and no gate oxide or silicon nitride was checked."], "members": [{"member": "(+1/0)", "HSE06": 0.65, "DD-r²SCAN": 0.71, "HISS": 0.69, "r²SCAN": 0.44}, {"member": "(0/-1)", "HSE06": 2.28, "DD-r²SCAN": 2.41, "HISS": 2.55, "r²SCAN": 1.86}, {"member": "(-1/-2)", "HSE06": 3.09, "DD-r²SCAN": 3.2, "HISS": 3.31, "r²SCAN": 2.71}], "agreement": {"margin": 0.03, "all methods": {"on_each_member's_sign": {"agree": 3, "disagree": 0}, "on_each_pair's_order": {"agree": 3, "disagree": 0}}, "DD-r²SCAN against HSE06": {"on_each_member's_sign": {"agree": 3, "disagree": 0}, "on_each_pair's_order": {"agree": 3, "disagree": 0}, "mean_difference": 0.1, "mean_absolute_difference_as_percent_of_the_mean_size": 5.0, "mean_absolute_difference_in_changes_between_members_as_percent_of_their_mean_size": 2.9}, "HISS against HSE06": {"on_each_member's_sign": {"agree": 3, "disagree": 0}, "on_each_pair's_order": {"agree": 3, "disagree": 0}, "mean_difference": 0.177, "mean_absolute_difference_as_percent_of_the_mean_size": 8.8, "mean_absolute_difference_in_changes_between_members_as_percent_of_their_mean_size": 9.4}, "r²SCAN against HSE06": {"on_each_member's_sign": {"agree": 3, "disagree": 0}, "on_each_pair's_order": {"agree": 3, "disagree": 0}, "mean_difference": -0.337, "mean_absolute_difference_as_percent_of_the_mean_size": 16.8, "mean_absolute_difference_in_changes_between_members_as_percent_of_their_mean_size": 8.6}}}, {"quantity": "the mean of the two charges' relaxation energies, in eV", "methods_and_checks": ["DFT, in supercells of 120 to 224 sites, with the screened hybrid HSE06, r²SCAN with 1/ε∞ of exact exchange (DD-r²SCAN), the middle-range hybrid HISS and plain r²SCAN. Each has its own band edges and its own curves, along the line between the two charges' minima. A small v is a vacancy. These missed their lab check: 20 in HSE06, mostly in GaN, were too large by 0.17 eV on average (53% of their mean), as an offset and not a factor, though changes within a host were good to 28%."], "members": [{"member": "(+1/0)", "note": "r²SCAN's rests on an extended curve.", "HSE06": 0.05, "DD-r²SCAN": 0.05, "HISS": 0.05, "r²SCAN": 0.03}, {"member": "(0/-1)", "note": "r²SCAN's rests on an extended curve.", "HSE06": 0.04, "DD-r²SCAN": 0.04, "HISS": 0.04, "r²SCAN": 0.02}, {"member": "(-1/-2)", "HSE06": 0.04, "DD-r²SCAN": 0.04, "HISS": 0.04, "r²SCAN": 0.02}], "agreement": {"margin": 0.03, "all methods": {"on_each_member's_sign": {"agree": 0, "disagree": 0, "too_close_to_tell": 3}, "on_each_pair's_order": {"agree": 0, "disagree": 0, "too_close_to_tell": 3}}, "DD-r²SCAN against HSE06": {"on_each_member's_sign": {"agree": 3, "disagree": 0}, "on_each_pair's_order": {"agree": 0, "disagree": 0, "too_close_to_tell": 3}, "mean_difference": 0.0, "mean_absolute_difference_as_percent_of_the_mean_size": 0.0, "mean_absolute_difference_in_changes_between_members_as_percent_of_their_mean_size": null}, "HISS against HSE06": {"on_each_member's_sign": {"agree": 3, "disagree": 0}, "on_each_pair's_order": {"agree": 0, "disagree": 0, "too_close_to_tell": 3}, "mean_difference": 0.0, "mean_absolute_difference_as_percent_of_the_mean_size": 0.0, "mean_absolute_difference_in_changes_between_members_as_percent_of_their_mean_size": null}, "r²SCAN against HSE06": {"on_each_member's_sign": {"agree": 0, "disagree": 0, "too_close_to_tell": 3}, "on_each_pair's_order": {"agree": 0, "disagree": 0, "too_close_to_tell": 3}, "mean_difference": -0.02, "mean_absolute_difference_as_percent_of_the_mean_size": 46.2, "mean_absolute_difference_in_changes_between_members_as_percent_of_their_mean_size": null}}}]}